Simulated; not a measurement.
{"formula": "Pb2ZrTiO6", "space_group": "Pm", "property": "spin–orbit splittings at the band edges", "method": {"name": "r²SCAN with spin–orbit coupling", "program": "dft", "known_error": "In our tests on 11 semiconductors with no atom heavier than tellurium, r²SCAN's split-off energies were typically 5% under the measured ones (in Carrier and Wei, arXiv:cond-mat/0403409), while its gaps are usually too narrow, and its spin splittings have had only one test against measurement (Sakano et al., arXiv:1205.3005)."}, "notes": ["The bands, and so the gap, were made self-consistent with spin–orbit coupling, with no atom moved.", "Coordinates of k are in the reciprocal axes of the conventional cell.", "The remaining notes are on the crystal's structure and ground state.", "The gap in r²SCAN is typically 20 to 30% too narrow, by our tests.", "With spin–orbit coupling a gap in r²SCAN is usually too narrow, so it needn't be nearer the real one than the gap without."], "caution": "The crystal's structure or ground state is in some doubt; see the notes after the results.", "structure": {"cell": {"a": 8.503, "b": 7.999, "c": 8.078, "beta": 90.84}, "sites": [["Pb", "2c", 0, 0.2415, 0], ["Pb", "2c", -0.0015, 0.25, 0.4959], ["Pb", "2c", 0.5007, 0.2615, 0.4996], ["Pb", "2c", 0.4985, 0.2661, -0.0042], ["Zr", "1a", 0.2813, 0, 0.2325], ["Zr", "1a", 0.2825, 0, 0.7335], ["Zr", "1a", 0.7782, 0, 0.7344], ["Zr", "1b", 0.7793, 0.5, 0.2343], ["Ti", "1a", 0.7735, 0, 0.2361], ["Ti", "1b", 0.2739, 0.5, 0.2429], ["Ti", "1b", 0.2676, 0.5, 0.74], ["Ti", "1b", 0.7783, 0.5, 0.7367], ["O", "1a", 0.0519, 0, 0.2161], ["O", "1a", 0.0479, 0, 0.7321], ["O", "1a", 0.3282, 0, 0.9813], ["O", "1a", 0.3175, 0, 0.4806], ["O", "1a", 0.5477, 0, 0.7182], ["O", "1a", 0.5648, 0, 0.2332], ["O", "1a", 0.8192, 0, 0.4724], ["O", "1a", 0.8107, 0, 0.9886], ["O", "1b", 0.0629, 0.5, 0.2282], ["O", "1b", 0.0627, 0.5, 0.7277], ["O", "1b", 0.3138, 0.5, 0.9741], ["O", "1b", 0.3119, 0.5, 0.4768], ["O", "1b", 0.549, 0.5, 0.2232], ["O", "1b", 0.5694, 0.5, 0.7229], ["O", "1b", 0.8205, 0.5, 0.4879], ["O", "1b", 0.8152, 0.5, 0.9735], ["O", "2c", 0.3165, 0.2621, 0.7241], ["O", "2c", 0.3152, 0.2611, 0.2226], ["O", "2c", 0.8173, 0.2426, 0.2282], ["O", "2c", 0.817, 0.2589, 0.7246]], "relaxed_in": "r²SCAN", "starting_structure": "a calculated one from the Open Quantum Materials Database"}, "values": {"r²SCAN_gap_without_the_coupling_eV": 2.76, "r²SCAN_gap_with_the_coupling_eV": 2.65, "valence_top_at": "near k = (0, 0.02, 0)", "conduction_bottom_at": "near k = (0, 0, 0.02)", "valence_spin_splitting_meV": 13, "valence_spin_splitting_coefficient_α_eV_Å": 0.41, "conduction_spin_splitting_meV": 11, "conduction_spin_splitting_coefficient_α_eV_Å": 0.35}, "ground_state": {"method": "r²SCAN", "program": "dft", "energy_above_hull_meV_per_atom": 30, "magnetic_order": "none"}, "notes_on_the_results": {"notes": ["Without the coupling, neither edge is a threefold level that lies clear of the other bands, so no split-off energy is given.", "Spins at the valence edge: the band's two branches lie 13 meV apart. The edge lies 0.016 Å⁻¹ from Γ, where time reversal makes them meet, and 3.5 meV higher than the band there. Near Γ they part by 2αk, with a linear coefficient α of 0.41 eV Å along [0 1 0], 0.17 along [1 0 3], and next to nothing at right angles to both. The spins circle round the point at right angles to k, in Rashba's pattern. Their component along any one axis makes up at most 84% of their squared length, with each direction of k weighted by its splitting squared. Rashba's pattern makes up 86% of the spins' squared length, with the same weights.", "Spins at the conduction edge: the band's two branches lie 11 meV apart. The edge lies 0.016 Å⁻¹ from Γ, where time reversal makes them meet, and 3.2 meV lower than the band there. Near Γ they part by 2αk, with a linear coefficient α of 0.35 eV Å along [1 0 −3], 0.26 along [0 1 0], and next to nothing at right angles to both. The spins circle round the point at right angles to k, in Rashba's pattern. Their component along any one axis makes up at most 61% of their squared length, with each direction of k weighted by its splitting squared. Rashba's pattern makes up 99% of the spins' squared length, with the same weights.", "The remaining notes are on the crystal's structure and ground state.", "The crystal's relaxation moved far from the starting structure.", "Another structure of this formula, one from the Materials Project in space group P4mm, lies 8 meV per atom below the crystal.", "The ground state's band edges weren't searched for again with spin–orbit coupling, so its gap with that may be too wide."]}, "run_times": {"this_property": ["r²SCAN+SOC single point with band energies (40 atoms, 3×3×3 k-mesh, with a search for the band edges over many further k-points): 4.5 min on 16 vCPUs (AMD EPYC)."]}}